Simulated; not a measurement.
{"what": "The passage of one Zr atom through monolayer h-BN with a four-atom hole (one N and its three neighbours) whose 6 rim atoms are replaced by O.", "series": ["Metals through monolayer h-BN with a four-atom hole (one N and its three neighbours) whose 6 rim atoms are replaced by O (the metal changes)", "Zr through openings in monolayer h-BN (the opening changes)"], "method": "Plane-wave PAW DFT in our DFT code, with a smooth cutoff about 540 eV, Gaussian smearing of 0.01 eV, a dipole correction and a search for lower electronic states at each minimum and top. Structures, and every value that names no other method, are from r²SCAN+rVV10 on Γ alone, at its own lattice constant. The values of HSE06+rVV10, rev-vdW-DF2, RPBE are single points at those structures, and not their own minima or saddles. HSE06's rVV10 has our DFT code's own fitted damping. RPBE has no dispersion. The periodic cell is neutral, with one guest, and the sheet free-standing, with no substrate, metal film or field. Energies are static, with no zero-point or thermal terms, and with collinear spin and no spin–orbit coupling.", "search": "The learned potential PET-MAD-S 1.6 proposed the structures: it dropped the atom on up to ten spots of each face (or of one, where they're alike) and put it at 16 random places in the sheet, all within 3.1 Å of the defect's middle. The minima and tops given here were then relaxed in r²SCAN+rVV10, with every atom free and the cell fixed, the tops by a climbing elastic band. The atom was also dropped into the widest channel in r²SCAN+rVV10 itself. The path is the lowest over all those hops, which may be joined through copies by symmetry. Hops that looked far lower than the highest weren't climbed. No path was tried on which the atom stays behind in place of one of the sheet's, so a lower route may exist.", "lab_check": "The barriers are unchecked, as we found no measured one for a metal's passage through a known opening. Against related measurements, mostly on supported sheets or bulk crystals, r²SCAN+rVV10 missed two of our marks. Taking a top under the free atom's energy plus 0.3 eV as passable, it gave 4 of 5 reported outcomes (3 of them inferred with DFT's help), but not the only one that was blocked, Au at bilayer silica. For K on graphene it gave a binding 46% (0.46 eV) stronger, and a height just over 7% lower, than those on graphite, against marks of 25% and 7%. It met our marks on 6 bond lengths in graphene's holes (1.2% off on average; 4 are EXAFS fits of N-doped carbon powders) and on adatoms' sites and magnetism (5 of 6 right, but not Co's site).", "known_errors": "The search can miss a lower path or minimum. A second one, with other random starts and twice the effort, moved 5 of 58 random cases' barriers by over 0.1 eV: one down by 0.4 eV (53%), and four up by 8 to 14%. Another learned potential led DFT to a barrier over 0.1 eV lower in 2 of 27 (by 4 to 5%), and to such a deeper minimum in 1 of 28 (by 7% of its binding). Cells about twice as large moved 10 barriers by 0.05 eV on average (1.5% of their mean, but 45% of the smallest), and their binding energies by up to 7%, though the cases that depend most on the k-mesh weren't among them. In 4 cases VASP, on the same structures, differed by up to 0.02 eV in the barrier (at most 8%) and up to 0.13 eV in the binding energy (29% of that one).", "definitions": "A minimum counts if the guest has pulled none of the sheet's atoms from its place and lies within 3.9 Å of the defect's axis, or else only where no other was found. A landing is the lowest such one that an atom dropped from that side relaxed into, which can lie within the sheet, or at which the proposed paths stopped at over 0.5 Å from the middle on that side, if the way from there has the same top. A barrier is the path's top over that landing, so it leaves out the energy to get away again afterwards. The binding energy is the free atom's and the empty sheet's, less that of the deepest minimum that counts, which needn't lie on the path. A height is over the sheet's middle plane, as that lies about the atom. The solid metal is hcp Zr.", "empty_sheet": {"cell": "B33O6N29", "unstrained_lattice_constant_A": 2.499, "faces_are_alike": true, "widest_straight_channel_radius_to_the_nuclei_A": 2.56, "buckling_A": 0.01, "cell_moment_muB": {"r²SCAN+rVV10": 0.0, "HSE06+rVV10": 0.0, "rev-vdW-DF2": 0.0, "RPBE": 0.0}, "highest_filled_and_lowest_empty_level_from_the_upper_vacuum_eV": {"r²SCAN+rVV10": [-6.24, -0.85], "HSE06+rVV10": [-6.8, -1.04]}, "about": "This is the lowest form that was found from starts near the plain cut. One whose atoms have hopped to other sites could be lower.", "largest_move_as_the_opening_relaxed_A": 0.1}, "free_atom_moment_muB": {"r²SCAN+rVV10": 4.0, "HSE06+rVV10": 4.0, "rev-vdW-DF2": 2.0, "RPBE": 2.0}, "outcome": "From above the atom relaxes as far as it does from below, so no barrier was found on the way in. What holds it back is the depth of its minimum. Another drop stopped further out, at a height of 1.8 Å and 0.4 eV higher in r²SCAN+rVV10, and the hop in from there wasn't climbed. In r²SCAN+rVV10 the opening holds the atom 0.5 eV more tightly than the perfect sheet does, so getting away costs more than passing.", "energies": {"barrier_from_above_eV": {"r²SCAN+rVV10": 0.0}, "binding_energy_eV": {"r²SCAN+rVV10": 1.52, "HSE06+rVV10": 1.63, "rev-vdW-DF2": 1.89, "RPBE": 0.72}, "deepest_minimum_over_the_solid_metal_eV": {"r²SCAN+rVV10": 4.44}, "deepest_minimum_over_an_adatom_on_the_perfect_sheet_eV": {"r²SCAN+rVV10": -0.5, "HSE06+rVV10": -0.52, "rev-vdW-DF2": -0.8, "RPBE": -0.26}}, "agreement": {"binding_energy": "The 4 functionals span 1.17 eV (77% of r²SCAN+rVV10's value), and agree on the sign."}, "landing_from_above": {"height_A": 0.0, "nearest_neighbours_A": {"O": [2.53, 2.53, 2.53, 2.53, 2.53, 2.53], "B": [2.96, 2.96, 2.96]}, "guest_hirshfeld_moment_muB": 2.21, "guest_bader_charge_e": 0.73, "largest_move_of_a_sheet_atom_A": 0.04, "cell_moment_muB": {"r²SCAN+rVV10": 2.0, "HSE06+rVV10": 2.0, "rev-vdW-DF2": 2.0, "RPBE": 2.0}, "highest_filled_and_lowest_empty_level_from_the_upper_vacuum_eV": {"r²SCAN+rVV10": [-2.03, -1.62], "HSE06+rVV10": [-2.0, -1.55]}}, "structures": {"about": "Cartesian positions in Å, from r²SCAN+rVV10, of the guest and of 24 of the sheet's atoms about its way.", "cell": [[14.996, 0.0, 0.0], [-7.498, 12.987, 0.0], [0.0, 0.0, 14.0]], "empty": ["B -2.44 2.88 0.00", "O -1.20 2.26 0.00", "B 1.28 -3.55 0.00", "N 2.50 -4.32 0.00", "O 1.35 -2.17 0.00", "O 2.56 -0.09 0.00", "B 0.00 2.93 0.00", "O 1.20 2.26 0.00", "N 0.00 4.36 0.00", "B 2.53 -1.46 0.00", "N 3.78 -2.18 0.00", "B 3.71 0.67 0.00", "N 4.99 -0.01 0.00", "B 2.44 2.88 0.00", "N 3.68 2.13 0.00", "N -2.50 -4.32 0.00", "N -3.78 -2.18 0.00", "B -3.71 0.67 0.00", "O -2.56 -0.09 0.00", "N -3.68 2.13 0.00", "B -1.28 -3.55 0.00", "N 0.00 -4.25 0.00", "B -2.53 -1.46 0.00", "O -1.35 -2.17 0.00"], "landing_from_above": ["Zr 0.00 0.00 0.00", "B -2.44 2.88 0.00", "O -1.18 2.24 0.00", "B 1.27 -3.56 0.00", "N 2.50 -4.31 0.00", "O 1.35 -2.14 0.00", "O 2.53 -0.10 0.00", "B 0.00 2.96 0.00", "O 1.18 2.24 0.00", "N 0.00 4.37 0.00", "B 2.56 -1.48 0.00", "N 3.78 -2.18 0.00", "B 3.71 0.68 0.00", "N 4.98 -0.01 0.00", "B 2.44 2.88 0.00", "N 3.68 2.12 0.00", "N -2.50 -4.31 0.00", "N -3.78 -2.18 0.00", "B -3.71 0.68 0.00", "O -2.53 -0.10 0.00", "N -3.68 2.12 0.00", "B -1.27 -3.56 0.00", "N 0.00 -4.25 0.00", "B -2.56 -1.48 0.00", "O -1.35 -2.14 0.00"]}, "run_times": ["relaxation with r²SCAN+rVV10 in our DFT code (2 atoms): 4 s on 8 vCPUs (AMD EPYC).", "starting structures, relaxed by the learned potential PET-MAD-S 1.6 (68 atoms): 58 s on 4 vCPUs (AMD EPYC).", "r²SCAN+rVV10 relaxations in our DFT code, with searches for lower electronic states, 8 runs (68 to 69 atoms): 30 to 711 s each on 16 vCPUs (AMD EPYC, Intel Xeon).", "a search for resting places and paths, by the learned potential PET-MAD-S 1.6 (69 atoms): 154 s on 8 vCPUs (AMD EPYC).", "single points in our DFT code, with searches for lower electronic states, by r²SCAN+rVV10, rev-vdW-DF2, RPBE, 3 runs (1 to 69 atoms): 61 to 183 s each on 16 vCPUs (AMD EPYC).", "HSE06+rVV10 single point in our DFT code, started from r²SCAN+rVV10's, with searches for lower electronic states, 2 runs (68 to 69 atoms): 20 to 34 s each on one H100.", "HSE06+rVV10 single point in our DFT code, started from r²SCAN+rVV10's, with searches for lower electronic states (1 atoms): 20 s on one H200.", "r²SCAN+rVV10 single points of the free atom in our DFT code, from 2 starts of its spin, with searches for lower electronic states (1 atoms): 683 s on 8 vCPUs (Intel Xeon).", "rev-vdW-DF2 single points of the free atom in our DFT code, from 2 starts of its spin, with searches for lower electronic states (1 atoms): 201 s on 8 vCPUs (AMD EPYC).", "RPBE single points of the free atom in our DFT code, from 2 starts of its spin, with searches for lower electronic states (1 atoms): 250 s on 8 vCPUs (Intel Xeon).", "HSE06+rVV10 single points of the free atom in our DFT code, from 2 starts of its spin, with searches for lower electronic states (1 atoms): 509 s on 8 vCPUs (AMD EPYC).", "r²SCAN+rVV10 relaxation of the solid metal in our DFT code (2 atoms): 24 s on 8 vCPUs (AMD EPYC)."]}